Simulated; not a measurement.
{"material": "amorphous Nb₂₆Pb₁₆Te₅₈ oxide", "nominal_atomic_percent": {"Nb": 8.75, "O": 66.33, "Pb": 5.39, "Te": 19.53}, "how_its_cells_were_made": "The learned potential PET-MAD-S 1.6 cooled 6 melts of about 99 atoms (starting temperature 3200 to 3500 K) at 70 to 78 K/ps, with its pressure corrected to DFT's, to 45% of their starting temperature, and then to 300 K in a few ps. VASP, in r²SCAN+rVV10 without spin, then relaxed each glass's atoms and volume at 0 K. Springs kept the hot anions from pairing. So fast a quench leaves more disorder than a real glass has, and the composition may really crystallise or unmix.", "cell": "Number 4 of 6. One cell's values scatter about the glass's.", "atoms_in_the_cell": {"Nb": 8, "O": 64, "Pb": 6, "Te": 19}, "structure": {"method": "A learned potential's quench, last relaxed in r²SCAN+rVV10 by our DFT code.", "cubic_cell_side_angstrom": 11.613, "positions_angstrom": {"Nb": [[2.49, 8.84, 7.21], [1.16, 6.8, 5.07], [4.81, 8.37, 4.71], [3.94, 5.12, 3.44], [9.01, 1.27, 7.94], [3.68, 0.93, 9.18], [4.3, 1.05, 0.97], [7.41, 5.56, 10.28]], "O": [[7.74, 5.98, 2.84], [1.03, 0.59, 4.61], [3.78, 2.89, 9.3], [3.82, 3.14, 0.47], [2.08, 4.71, 10.82], [7.78, 0.01, 6.89], [9.26, 2.25, 6.34], [2.46, 5.44, 4.83], [4.53, 9.72, 3.55], [9.97, 2.7, 8.89], [8.84, 8.71, 2.99], [0.08, 3.11, 5.5], [3.04, 8.05, 5.4], [11.25, 5.88, 5.45], [3.41, 7.22, 2.61], [9.35, 5.2, 9.46], [11.58, 11.37, 1.07], [2.89, 1.65, 2.24], [3.69, 8.37, 8.44], [9.6, 3.48, 0.03], [3.53, 7.36, 0.07], [6.8, 3.98, 10.62], [9.15, 11.11, 1.89], [9.94, 8.97, 7.3], [1.64, 6.96, 7.19], [8.36, 7.67, 9.31], [10.23, 11.6, 8.23], [7.1, 10.7, 10.84], [8.4, 5.89, 0.33], [4.97, 6.36, 4.48], [1.0, 9.55, 8.11], [5.99, 6.73, 10.99], [4.7, 3.56, 3.78], [5.0, 5.38, 1.69], [9.32, 4.1, 4.34], [5.89, 1.12, 1.93], [1.69, 1.15, 8.84], [2.5, 1.15, 11.25], [1.61, 9.1, 1.35], [9.87, 10.7, 5.14], [3.29, 5.32, 8.57], [9.27, 0.57, 10.95], [7.44, 1.38, 9.09], [2.99, 10.82, 9.79], [7.24, 11.29, 4.24], [0.48, 4.83, 8.34], [5.42, 9.34, 6.22], [7.75, 3.4, 1.89], [0.85, 7.25, 3.26], [11.57, 1.74, 11.03], [3.07, 10.57, 6.43], [3.96, 10.9, 1.14], [7.46, 5.97, 5.8], [0.59, 8.77, 5.59], [3.89, 1.36, 7.28], [10.2, 8.75, 0.62], [11.13, 7.4, 9.37], [5.24, 4.2, 6.54], [6.73, 8.17, 4.13], [5.08, 11.13, 8.37], [5.06, 0.97, 10.71], [0.33, 2.63, 2.67], [6.79, 5.58, 8.41], [2.36, 4.58, 2.34]], "Pb": [[4.79, 9.47, 10.17], [6.84, 2.51, 3.74], [2.36, 10.63, 2.91], [9.44, 9.6, 10.26], [6.84, 10.31, 2.26], [3.01, 3.62, 6.87]], "Te": [[10.38, 9.66, 2.21], [1.84, 7.29, 1.48], [4.79, 11.34, 6.51], [11.32, 10.14, 6.64], [5.14, 7.14, 1.07], [5.83, 5.92, 6.83], [9.01, 4.74, 1.71], [10.1, 4.11, 6.0], [10.29, 1.15, 0.85], [8.08, 10.29, 5.59], [1.58, 6.18, 9.02], [9.75, 7.03, 8.21], [10.69, 3.92, 10.1], [8.29, 7.09, 4.23], [11.28, 1.7, 4.19], [1.91, 3.06, 1.32], [3.9, 4.38, 10.47], [1.11, 0.18, 10.38], [7.25, 0.95, 10.92]]}}, "density": {"method": "The volume that VASP's r²SCAN+rVV10 gave after the learned potential's quench.", "known_error": "It was 4% from the measured density (root mean square) in 45 oxide glasses and dense films.", "g_per_cm3": 5.76}, "thermal_conductivity": {"method": "Calculated by the harmonic theory of Allen and Feldman, in r²SCAN+rVV10 without spin, by our plane-wave PAW DFT code. That relaxed the cell's atoms again at its volume, to 0.003 eV/Å, and found its force constants by perturbation theory, at 500 eV and Γ. They were interpolated to 4×4×4 wavevectors, with the long-ranged forces of the Born charges. A mode's diffusivity sums its couplings to the others by the heat flux, and we gave that sum's delta function a Gaussian's standard deviation of 0.93 meV, which is four spacings of the lower half of the modes. The modes have Bose–Einstein statistics, and the structure is frozen at every temperature. Anharmonicity, the long free paths of sound waves, any electrons' heat and a film's interfaces are left out.", "known_error": "It usually reads low, and it failed its check on films. For about 55 bulk oxide glasses at room temperature, it gave a median 0.8 of the measured value, and 0.65 to 1.1 for eight in ten. About a quarter of those were measured as diffusivities, which we multiplied by our own heat capacities. For 19 oxide and nitride films the median was 0.8 too, but that range was 0.5 to 1.6, and it predicted the changes between one laboratory's films no better than assuming none. In–Zn and In–Ga–Zn oxides read 0.45 to 0.75, and no oxide of Hf or Zr could be checked. Other temperatures are nearly unchecked, and the cold values can be much lower still, as Si₃N₄'s was at 100 K.", "at_300_k_w_per_m_k": 0.54, "along_x_y_and_z_at_300_k_w_per_m_k": [0.551, 0.519, 0.549], "by_temperature_w_per_m_k": {"100 K": 0.304, "150 K": 0.396, "200 K": 0.461, "250 K": 0.507, "300 K": 0.54, "400 K": 0.582, "500 K": 0.606, "600 K": 0.621}}, "dielectric_response": {"method": "Perturbation theory in r²SCAN+rVV10 by our DFT code, on a shifted 2×2×2 mesh, with the ions' part from the harmonic modes at Γ. One soft mode can dominate that part in a cell.", "known_error": "These weren't themselves checked against measurements. In 356 oxide cells both constants were a median 2% above those of a method in VASP, whose static constant erred by about 25% against measured oxides. That one was 1.6 to 1.8 times too high for five of nine films with much La or Zr, and only 0.4 to 0.6 of the four highest measured constants, those of Nb₂O₅, SrTa₂O₆, LaLuO₃ and a bismuth borate.", "electronic_dielectric_constant": 4.52, "static_dielectric_constant": 36.0, "mean_born_charges_e": {"Nb": 5.8, "O": -2.3, "Pb": 3.24, "Te": 4.3}}, "run_times": ["r²SCAN+rVV10 relaxation, perturbation theory with a field and Allen–Feldman sums in our DFT code (97 atoms): 765 s on 16 vCPUs (AMD EPYC)."]}